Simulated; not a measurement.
{"formula": "BaPd3", "space_group": "R-3m", "property": "magnetic ground state among collinear orders", "method": {"name": "r²SCAN", "program": "dft", "known_error": "On metals with no moment on V to Ni or in an f shell in our tests, it told rightly whether a magnet has a net moment or is an antiferromagnet in 4 of 7, gave moments to 7 of 18 that have no magnetic order, and made weak magnets' moments several times too large. Its competing phases and elements may have used any of our builds. Put on one zero, their energies agreed within 0.13 meV per atom in nine of ten, but about one magnetic run in fifty ended in another state."}, "notes": ["The moments are spins alone, and a site's is that within a sphere whose radius is about 0.4 of its atom's shortest bond.", "A label such as Pd1 counts that element's sites, in the structure's order."], "caution": "Some of these results are doubtful; see the notes after them.", "structure": {"cell": {"a": 5.586, "c": 27.155}, "sites": [["Ba", "3a", 0, 0, 0], ["Ba", "6c", 0, 0, 0.1393], ["Pd", "3b", 0, 0, 0.5], ["Pd", "6c", 0, 0, 0.3323], ["Pd", "18h", 0.1665, 0.8335, 0.2514]], "relaxed_in": "r²SCAN", "starting_structure": "a calculated one from the Open Quantum Materials Database"}, "values": {"magnetic_order": "ferromagnetic", "kind_of_order_is_decided_in_this_method": false, "net_moment_μB_per_formula_unit": 0.25, "magnetisation_T": 0.036, "site_moments_μB": {"Pd1": 0.08, "Pd2": 0.11, "Pd3": 0.09}, "spin_polarisation_at_fermi_level_percent": -13, "list_of_orders": [{"order": "parallel spins", "energy_meV_per_magnetic_atom": -0.7}, {"order": "no moments", "energy_meV_per_magnetic_atom": 0}]}, "ground_state": {"method": "r²SCAN", "program": "dft", "energy_above_hull_meV_per_atom": 0}, "notes_on_the_results": {"notes": ["By their coarse meshes of k-points, the list's energies can be several meV off.", "The polarisation is averaged over about 0.1 eV, and is negative since it favours the minority spin.", "The magnetic order is undecided, since the lowest states are too close to rank with confidence. The values are for one of them. DFT often gives a metal weak moments that the real one lacks, so this one's may not be real.", "This is the lowest state found from eight collinear starts. The list's distances and energies, per Pd, are from rougher runs with fewer k-points, on the structure relaxed from parallel spins. With the full k-points, and relaxed only where that promised a gain, the best other state lies 0.8 meV per Pd higher."]}}